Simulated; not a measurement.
{"formula": "C7H3NO4Zn", "space_group": "Pna2_1", "property": "electric field gradients and quadrupole couplings", "method": {"name": "r²SCAN+rVV10", "program": "dft", "known_error": "In our tests on 74 crystals, 83 quadrupole couplings of various elements lay typically 10% from the measured ones, and within 25% four times in five, though small ones can be far off."}, "notes": ["The gradients are for atoms at rest. Vzz is the tensor's principal value of largest size. A coupling is the size of eQVzz/h, for the isotope's tabulated quadrupole moment Q (Stone, IAEA, INDC(NDS)-0833, 2021). A site's number counts its element's sites in the structure's order.", "Our tests had no ²H, and no ¹⁴N in a molecule. Where water or a CH₃, NH₃ or NH₄ group turns, a measured coupling is an average, and can be far smaller.", "The remaining notes are on the crystal's structure and ground state.", "The gap in r²SCAN+rVV10 is typically 20 to 30% too narrow, by our tests."], "caution": "Some of these results are doubtful; see the notes after them.", "structure": {"cell": {"a": 8.12, "b": 6.604, "c": 12.864}, "sites": [["Zn", "4a", 0.1622, 0.0614, 0], ["C", "4a", 0.0305, 0.3077, 0.4632], ["C", "4a", 0.0748, 0.3855, 0.2783], ["C", "4a", 0.0879, 0.2416, 0.357], ["C", "4a", 0.1083, 0.3309, 0.1768], ["C", "4a", 0.1478, 0.049, 0.3311], ["C", "4a", 0.1816, 0.8904, 0.4114], ["C", "4a", 0.1809, 0.008, 0.2272], ["O", "4a", 0.0971, 0.8853, 0.4925], ["O", "4a", 0.1007, 0.7692, 0.9978], ["O", "4a", 0.1029, 0.45, 0.5074], ["O", "4a", 0.2001, 0.2694, 0.8917], ["N", "4a", 0.1567, 0.1431, 0.1514], ["H", "4a", 0.0336, 0.5377, 0.2962], ["H", "4a", 0.0922, 0.437, 0.1134], ["H", "4a", 0.2264, 0.8604, 0.2038]], "relaxed_in": "r²SCAN+rVV10", "starting_structure": "a measured one from the Crystallography Open Database"}, "values": {"sites": {"Zn": {"Vzz_1e21_V_per_m2": -2.21, "asymmetry": 0.53, "isotope": "67Zn", "quadrupole_coupling_size_MHz": 6.51, "highest_NQR_line_MHz": 1.86}, "C1": {"Vzz_1e21_V_per_m2": 3.63, "asymmetry": 0.15}, "C2": {"Vzz_1e21_V_per_m2": 2.88, "asymmetry": 0.17}, "C3": {"Vzz_1e21_V_per_m2": 3.66, "asymmetry": 0.19}, "C4": {"Vzz_1e21_V_per_m2": 3.62, "asymmetry": 0.84}, "C5": {"Vzz_1e21_V_per_m2": 2.11, "asymmetry": 0.29}, "C6": {"Vzz_1e21_V_per_m2": 3.52, "asymmetry": 0.28}, "C7": {"Vzz_1e21_V_per_m2": 3.21, "asymmetry": 0.71}, "O1": {"Vzz_1e21_V_per_m2": -13.2, "asymmetry": 0.48, "isotope": "17O", "quadrupole_coupling_size_MHz": 8.15, "highest_NQR_line_MHz": 2.35}, "O2": {"Vzz_1e21_V_per_m2": -11.6, "asymmetry": 0.79, "isotope": "17O", "quadrupole_coupling_size_MHz": 7.17, "highest_NQR_line_MHz": 1.96}, "O3": {"Vzz_1e21_V_per_m2": -12.2, "asymmetry": 0.62, "isotope": "17O", "quadrupole_coupling_size_MHz": 7.54, "highest_NQR_line_MHz": 2.13}, "O4": {"Vzz_1e21_V_per_m2": 10.3, "asymmetry": 0.95, "isotope": "17O", "quadrupole_coupling_size_MHz": 6.35, "highest_NQR_line_MHz": 1.69}, "N": {"Vzz_1e21_V_per_m2": -6.42, "asymmetry": 0.11, "Vzz_axis": "at 60° to its shortest bond (to C)", "isotope": "14N", "quadrupole_coupling_size_MHz": 3.18, "highest_NQR_line_MHz": 2.47}, "H1": {"Vzz_1e21_V_per_m2": 2.8, "asymmetry": 0.07, "isotope": "2H", "quadrupole_coupling_size_MHz": 0.194, "highest_NQR_line_MHz": 0.149}, "H2": {"Vzz_1e21_V_per_m2": 2.68, "asymmetry": 0.11, "isotope": "2H", "quadrupole_coupling_size_MHz": 0.185, "highest_NQR_line_MHz": 0.144}, "H3": {"Vzz_1e21_V_per_m2": 2.77, "asymmetry": 0.07, "isotope": "2H", "quadrupole_coupling_size_MHz": 0.192, "highest_NQR_line_MHz": 0.147}}}, "ground_state": {"method": "r²SCAN+rVV10", "program": "dft", "energy_above_hull_meV_per_atom": 210, "magnetic_order": "none"}, "notes_on_the_results": {"notes": ["Among the atoms of N, Vzz lies along 4 different directions.", "By Löwdin's projections, N's p orbital along the axis of Vzz holds 1.59 electrons, and the two across it 1.20 each on average. These counts move charge from anions to cations, so they compare only between sites with like neighbours, and to about 0.03 electron. In our tests such counts followed large changes of a gradient, but not always those of about 10%.", "Where the asymmetry is near 1, Vzz's sign and axis say little."]}, "run_times": {"this_property": ["r²SCAN+rVV10 single point with electric field gradients (64 atoms, 72 k-points): 34 s on 16 vCPUs (AMD EPYC).", "r²SCAN+rVV10 single point (64 atoms, 72 k-points): 53 s on 16 vCPUs (AMD EPYC).", "Together these used 23 vCPU-minutes."]}}